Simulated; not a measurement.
{"formula": "CuInS2", "space_group": "P-4m2", "property": "point defect", "of": {"defect": "V on Cu's site"}, "method": {"name": "r²SCAN supercell at one k-point, searched from several starting structures in PBEsol, corrected for its size, and set against HSE06's band edges, with the energies of the states that are stable or nearly so from a larger supercell of 96 atoms", "program": "VASP 6.6.1, with our DFT code for the band edges and the permittivity, and pydefect 0.10.1 for the correction", "known_error": "Twenty-nine levels of Ti to Cu, nearly all in tetrahedral semiconductors, were 0.2 eV from measured ones on average, but both in gaps of over 3.5 eV were 0.8 too high; formation energies were 0.5 eV off for Schottky and Frenkel pairs, nearly all in halides, and a like calculation of neutral oxygen vacancies was 0.8 eV off; those tests had no larger supercell."}, "notes": ["Charges from +4 to 0 were calculated, in a supercell of 48 atoms whose images lie 10.4 Å apart. There, at one mean-value k-point, away from Γ, VASP relaxed 28 defect structures with PBEsol, and then, with r²SCAN, the best at each charge that the defect held. A relaxation stops, often at its first step in the second functional, once it is predicted to gain under 4 meV more in the first or 8 meV in the second, and that gain is counted. One that runs out of steps may have up to 50 meV left. The size correction (after Kumagai and Oba) uses a static permittivity of 11.7 to 12.3 by axis. Across a direct gap of only 0.32 eV that permittivity may be too large, and so the correction too small.", "Where V has a partly filled d or f shell, its levels are less sure, since r²SCAN misplaces such a shell.", "The remaining notes are on the crystal's structure and ground state.", "r²SCAN puts Cu's and Ag's filled d levels too high, so such a compound's gap is typically 0.6 to 1.1 eV too narrow, and can close."], "caution": "Some of these results are doubtful; see the notes after them.", "values": {"host_band_gap_eV": 1.12, "stable_charges": [2, 1, 0], "further_charges_may_be_stable": true, "transition_levels": [{"charges": "+2/+1", "above_valence_band_eV": 0.6, "below_conduction_band_eV": 0.53}, {"charges": "+1/0", "above_valence_band_eV": null, "below_conduction_band_eV": null}], "formation_energy_with_fermi_level_at_valence_band_top_eV": {"+2": -0.04, "+1": 0.56, "0": null}, "formation_energy_with_fermi_level_in_mid_gap_eV": 1.09, "growth_for_these_energies": {"favours_the_defect": "most", "chemical_potentials_from_elements_at_0_K_eV": {"V": -1.5, "Cu": 0.0}, "in_equilibrium_with": ["elemental Cu", "solid InS from the Materials Project", "solid V₃S₄ from the Materials Project"]}, "unpaired_electrons": {"+2": 2, "+1": 3}, "capture_of_a_carrier": {"charge_before": 1, "captures": "hole", "zero_phonon_line_eV": 0.6, "relaxation_energy_eV": 0.29, "mean_phonon_energy_meV": 27, "huang_rhys_factor": 10.8, "classical_barrier_to_nonradiative_capture_eV": 0.08, "emission_peak_if_radiative_eV": 0.31, "emission_width_at_300_K_eV": 0.3}}, "structure": {"cell": {"a": 3.932, "c": 5.49}, "sites": [["Cu", "1a", 0, 0, 0], ["In", "1c", 0.5, 0.5, 0.5], ["S", "2g", 0, 0.5, 0.2222]], "relaxed_in": "r²SCAN", "starting_structure": "a calculated one from the Open Quantum Materials Database"}, "ground_state": {"method": "r²SCAN", "program": "our DFT code", "energy_above_hull_meV_per_atom": 0, "magnetic_order": "none"}, "notes_on_the_results": {"notes": ["Aligned by the mean electrostatic potential, HSE06's valence-band top lies 0.68 eV below r²SCAN's, and its conduction-band bottom 0.10 eV above r²SCAN's, whose gap is 0.34 eV with the supercell's settings. Unless it is said below, a deep level stays put while those edges move, so its depth changes by that edge's shift.", "With r²SCAN, VASP also relaxed the states that are stable or nearly so in a larger supercell, of 96 atoms whose images lie 13.5 Å apart, and corrected them likewise. That changed their energies by +0.05 eV at +2 and +0.04 eV at +1. The results include those changes, while the structures, the relaxation that follows a capture and any other state's energy are the first cell's. Counting from the valence-band top, the first cell alone gave (+2/+1) at 0.61 eV; (+1/0) not settled.", "The level (+1/0) isn't given: a further electron may well be held like the one before it, but this method can't show how deeply. It isn't known whether the defect can turn negative.", "At a charge of +2, with two unpaired electrons and 85% of the atoms' spin on one V, it has 4 S at 2.35 Å, where Cu had 4 S at 2.31 Å. At a charge of +1, with three unpaired electrons and 90% of the atoms' spin on one V, it has 4 S at 2.41 Å, where Cu had 4 S at 2.31 Å.", "At a charge of +1 the defect can capture a hole from the valence-band top, which frees 0.60 eV. The atoms then move, by 3.0 amu^½ Å in mass-weighted distance, and give 0.29 eV to phonons, so the emission peaks at 0.31 eV. Of that relaxation, 0.08 eV is the correction for the cell's size, mostly for the ions' polarisation beyond it. The motion and its forces are only those within the cell. By the forces that set off that motion, the phonons' mean energy is 27 meV, and so the Huang–Rhys factor is 11. That makes the band 0.21 eV wide at half its height in the cold, and 0.30 eV at 300 K. The two states' parabolas cross 0.08 eV up, which is the classical barrier to capture without light. Any error in HSE06's gap passes into these energies. Stiff modes rule the phonons' mean energy, so the Huang–Rhys factor is a lower bound. This isn't the light of a transition within V's own d or f shells, which wasn't calculated. In our tests in GaN, this method's emission peaks were 0.15 to 0.9 eV too low.", "These further numbers aren't settled. By r²SCAN's own states, at +4, +2, +1 and 0, (+1/0) lies 0.51 eV inside the conduction band.", "These numbers aren't settled, and are only for information. With the Fermi level at the valence-band top, the formation energy came out at 1.67 eV or less at a charge of 0. A bound isn't a run's energy, but that of the next charge with a weakly bound carrier added.", "With the Fermi level at the valence-band top, the formation energy is 2.45 eV at a charge of +4. By these runs that charge is never stable, and in a larger cell the defect may not keep it.", "With the Fermi level less than 0.02 eV above the valence-band top its energy is below zero, so it would form until it had pushed the Fermi level back.", "The level (+2/+1) lies inside r²SCAN's own valence band, and would leave the gap if it moved with that edge to HSE06's. Only the nearest neighbours are listed, so longer bonds may be left out.", "Another form of this crystal is 1 meV per atom lower, so this one may be unstable to a distortion that this supercell can't hold."]}, "run_times": {"this_property": ["Our DFT code, r²SCAN single point (4 atoms, 96 k-points): 11 s on 4 vCPUs (AMD EPYC 7R43).", "Our DFT code, HSE06 single point with band energies (4 atoms, 245 k-points, bands at 4 k-points): 37 s on 16 vCPUs (AMD EPYC).", "Our DFT code, r²SCAN single point with band energies (4 atoms, 216 k-points, bands at 4 k-points): 7 s on 4 vCPUs (AMD EPYC).", "Our DFT code, r²SCAN DFPT Γ-point phonons, permittivity and Born charges with their ground state (4 atoms, 490 k-points, 5,415-point k-mesh for the density and further k-points of its own for the field's response): 2.0 min on 4 vCPUs (Intel Xeon Platinum 8488C).", "pydefect, finite-size charge corrections, 29 runs: 2 to 4 s each on 4 vCPUs, summing to 72 s.", "Its runs, timed or not, include those on the perfect crystal, and any on an element, but not those behind its hull of competing phases."]}}